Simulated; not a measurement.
{"formula": "Fe(H2PO4)3", "space_group": "R-3c", "property": "electronic permittivity and Born charges", "method": {"name": "HSE06 perturbation theory, with the ions held, on the structure from r²SCAN+U (U = 2.5 eV on Fe), in its magnetic order", "program": "dft", "known_error": "In our tests of HSE06 on 15 magnetic insulators, beside four in which it gave no value or didn't finish, the electronic permittivity was typically 6% from the measured one, and no crystal's mean error was much over 10%, except in two compounds of Eu, whose values were 20 and 51% too high, but no tested crystal was molecular or hydrogen-bonded."}, "notes": ["The indices and the reflectance, at normal incidence, hold well below the gap and above the vibrations, and the polarisability is by Clausius and Mossotti's relation. A single permittivity is a mean over directions, and the single index and the reflectance follow from the mean electronic permittivity. The principal indices are listed lowest first, and the birefringence is their spread.", "Tensors have x along a and y in the plane of a and b, and a Born tensor is that of the atom at its site's listed position, with a row for each direction of the field. An element's sites are numbered in the structure's order.", "The structure's stability wasn't tested in HSE06.", "The remaining notes are on the crystal's structure and ground state.", "In our tests on oxides, the gap in r²SCAN with a U missed measured ones by 0.5 eV on average, and was about as often too wide as too narrow.", "r²SCAN+U can choose the wrong magnetic order, or give one to a crystal that really has none."], "caution": "The crystal's structure or ground state is in some doubt; see the notes after the results.", "values": {"electronic_permittivity": 2.28, "refractive_index": 1.51, "principal_refractive_indices": [1.506, 1.51, 1.51], "birefringence": 0.003, "reflectance_below_the_gap": 0.041, "electronic_polarisability_Å3_per_formula_unit": 19.2, "electronic_permittivity_tensor": [[2.28, 0, 0], [0, 2.28, 0], [0, 0, 2.27]], "born_charges_e": [{"site": "Fe", "mean": 3.78, "tensor": [[3.64, 0.52, 0], [-0.52, 3.64, 0], [0, 0, 4.08]]}, {"site": "H", "mean": 0.53, "tensor": [[0.72, 0.09, -0.13], [0.06, 0.41, -0.15], [-0.01, -0.14, 0.46]]}, {"site": "P", "mean": 3.49, "tensor": [[2.81, 0, 0], [0, 4.43, 0.74], [0, 0.94, 3.24]]}, {"site": "O1", "mean": -1.15, "tensor": [[-1.04, 0.33, -0.35], [0.38, -1.35, 0.13], [-0.39, 0.1, -1.08]]}, {"site": "O2", "mean": -1.75, "tensor": [[-1.2, -0.33, -0.13], [-0.41, -2.38, -0.97], [-0.22, -1.02, -1.68]]}]}, "structure": {"cell": {"a": 9.043, "c": 22.833}, "sites": [["Fe", "6b", 0, 0, 0], ["H", "36f", 0.1398, 0.2626, 0.386], ["P", "18e", 0.4537, 0, 0.25], ["O", "36f", 0.0634, 0.4235, 0.5369], ["O", "36f", 0.0546, 0.2017, 0.0516]], "relaxed_in": "r²SCAN+U (U = 2.5 eV on Fe)", "starting_structure": "a calculated one from the Materials Project"}, "ground_state": {"method": "r²SCAN+U", "program": "dft", "energy_above_hull_meV_per_atom": 22, "magnetic_order": "antiferromagnetic"}, "notes_on_the_results": {"notes": ["The remaining notes are on the crystal's structure and ground state.", "The crystal's relaxation moved far from the starting structure."]}, "run_times": {"this_property": ["HSE06 single point (44 atoms, 9 k-points, spin-polarised): 27 s on 16 vCPUs (AMD EPYC).", "HSE06 DFPT permittivity and Born charges with their ground state (44 atoms, 9 k-points, further k-points of its own for the field's response, spin-polarised): 4.6 min on 32 vCPUs (AMD EPYC).", "Together these used 2.6 vCPU-hours."]}}